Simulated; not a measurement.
{"material": "amorphous Sc₀.₉Si₀.₁O₁.₅₅ on GaN", "family": "amorphous insulators on GaN and silicon carbide", "design": {"channel": "GaN", "host": "Sc", "guest": "Si", "share": 0.1, "nitrogen": 0}, "what": "one periodic stack of amorphous Sc₀.₉Si₀.₁O₁.₅₅ and GaN(0001), with two interfaces", "formula": "Ga120Sc40H18N120O77Si4", "method": "Quenched from the melt with the learned potential PET-MAD, and partly relaxed in r²SCAN with the channel's inner planes held. The barriers use this stack's line-up, HSE06 edges for the channel, and dielectric-dependent PBE0 edges for the vibrating glass. The channel is two mirrored halves, whose backs are capped with hydrogen and face each other across a gap.", "check_against_measurements": {"summary": "Barriers for holes were compared with 18 photoemission values from three groups, mostly of simple oxides on GaN. A change of insulator within one group's values was 0.63 eV off, against 1.03 eV for predicting no change, but among the metal oxides alone it was hardly better than predicting no change. Barriers for electrons failed the same check (1.6 eV off, no better than no change), and oxynitrides, the interface's own dipole and the other properties are unchecked.", "properties": {"barrier for holes": {"bar": "missed, with an error in a change of 0.63 eV, where 0.5 was allowed and predicting no change gives 1.03", "least_change_taken_as_resolved": "0.65 eV"}}, "failed": {"barrier for electrons": "an error in a change of 1.63 eV, against a bar of 0.50 and 1.60 for predicting no change"}}, "caveats": ["The hybrid's gaps of these glasses can miss those of real films by about 2 eV either way. Silica's is 9.9 eV against a measured 8.9 (Afanas'ev and Stesmans, 2000), and MgO's barriers on GaN are 2.3 eV for holes and 0.1 for electrons, against a measured 1.2 and 2.8 (Supardan and colleagues, 2019)."], "caution": "Some of these results are doubtful; see the notes after them.", "quench_ps": 13.8, "barriers_ev": {"electrons": 1.556, "holes": 1.454}, "r2scan_gap_at_one_k_point_ev": 2.358, "largest_force_left_ev_angstrom": 0.043, "structure_from_learned_potential": {"lattice_angstrom": [[9.567, 5.524, 0.0], [-9.567, 5.524, 0.0], [0.0, 0.0, 46.246]], "sites_fractional": [["Ga", 0.9972, 0.5016, 0.6064], ["Ga", 0.163, 0.8362, 0.6069], ["Ga", 0.9952, 0.9987, 0.6083], ["Ga", 0.162, 0.333, 0.6077], ["Ga", 0.3309, 0.6676, 0.6066], ["Ga", 0.3282, 0.1672, 0.6069], ["Ga", 0.4943, 0.5004, 0.6065], ["Ga", 0.6625, 0.8328, 0.6075], ["Ga", 0.4975, 0.0015, 0.6057], ["Ga", 0.6628, 0.3342, 0.6053], ["Ga", 0.8301, 0.6696, 0.6072], ["Ga", 0.8294, 0.1669, 0.6062], ["N", 0.1646, 0.669, 0.5931], ["N", 0.3302, 0.0015, 0.5929], ["N", 0.161, 0.1649, 0.5934], ["N", 0.3278, 0.4996, 0.593], ["N", 0.4975, 0.8339, 0.5929], ["N", 0.4949, 0.3336, 0.5928], ["N", 0.6617, 0.6671, 0.5929], ["N", 0.8299, 0.9992, 0.5936], ["N", 0.6649, 0.1686, 0.592], ["N", 0.8307, 0.5027, 0.5929], ["N", 0.9964, 0.8346, 0.5931], ["N", 0.9969, 0.3342, 0.5931], ["Ga", 0.1666, 0.6671, 0.5508], ["Ga", 0.3327, 0.0002, 0.5507], ["Ga", 0.1657, 0.1662, 0.551], ["Ga", 0.3325, 0.4998, 0.5508], ["Ga", 0.4999, 0.8332, 0.5507], ["Ga", 0.4991, 0.3333, 0.5505], ["Ga", 0.6662, 0.6669, 0.5508], ["Ga", 0.8331, 0.9996, 0.551], ["Ga", 0.6668, 0.1669, 0.5502], ["Ga", 0.8333, 0.5008, 0.5506], ["Ga", 0.9995, 0.8337, 0.5509], ["Ga", 0.0, 0.3336, 0.5508], ["N", 0.0, 0.5, 0.5367], ["N", 0.1667, 0.8333, 0.5367], ["N", 0.0, 0.0, 0.5367], ["N", 0.1667, 0.3333, 0.5367], ["N", 0.3333, 0.6667, 0.5367], ["N", 0.3333, 0.1667, 0.5367], ["N", 0.5, 0.5, 0.5367], ["N", 0.6667, 0.8333, 0.5367], ["N", 0.5, 0.0, 0.5367], ["N", 0.6667, 0.3333, 0.5367], ["N", 0.8333, 0.6667, 0.5367], ["N", 0.8333, 0.1667, 0.5367], ["Ga", 0.0, 0.5, 0.4944], ["Ga", 0.1667, 0.8333, 0.4944], ["Ga", 0.0, 0.0, 0.4944], ["Ga", 0.1667, 0.3333, 0.4944], ["Ga", 0.3333, 0.6667, 0.4944], ["Ga", 0.3333, 0.1667, 0.4944], ["Ga", 0.5, 0.5, 0.4944], ["Ga", 0.6667, 0.8333, 0.4944], ["Ga", 0.5, 0.0, 0.4944], ["Ga", 0.6667, 0.3333, 0.4944], ["Ga", 0.8333, 0.6667, 0.4944], ["Ga", 0.8333, 0.1667, 0.4944], ["N", 0.1667, 0.6667, 0.4805], ["N", 0.3333, 1.0, 0.4805], ["N", 0.1667, 0.1667, 0.4805], ["N", 0.3333, 0.5, 0.4805], ["N", 0.5, 0.8333, 0.4805], ["N", 0.5, 0.3333, 0.4805], ["N", 0.6667, 0.6667, 0.4805], ["N", 0.8333, 1.0, 0.4805], ["N", 0.6667, 0.1667, 0.4805], ["N", 0.8333, 0.5, 0.4805], ["N", 0.0, 0.8333, 0.4805], ["N", 1.0, 0.3333, 0.4805], ["Ga", 0.1667, 0.6667, 0.4382], ["Ga", 0.3333, 1.0, 0.4382], ["Ga", 0.1667, 0.1667, 0.4382], ["Ga", 0.3333, 0.5, 0.4382], ["Ga", 0.5, 0.8333, 0.4382], ["Ga", 0.5, 0.3333, 0.4382], ["Ga", 0.6667, 0.6667, 0.4382], ["Ga", 0.8333, 1.0, 0.4382], ["Ga", 0.6667, 0.1667, 0.4382], ["Ga", 0.8333, 0.5, 0.4382], ["Ga", 0.0, 0.8333, 0.4382], ["Ga", 1.0, 0.3333, 0.4382], ["N", 0.0, 0.5, 0.4244], ["N", 0.1667, 0.8333, 0.4244], ["N", 0.0, 0.0, 0.4244], ["N", 0.1667, 0.3333, 0.4244], ["N", 0.3333, 0.6667, 0.4244], ["N", 0.3333, 0.1667, 0.4244], ["N", 0.5, 0.5, 0.4244], ["N", 0.6667, 0.8333, 0.4244], ["N", 0.5, 0.0, 0.4244], ["N", 0.6667, 0.3333, 0.4244], ["N", 0.8333, 0.6667, 0.4244], ["N", 0.8333, 0.1667, 0.4244], ["Ga", 0.0, 0.5, 0.3821], ["Ga", 0.1667, 0.8333, 0.3821], ["Ga", 0.0, 0.0, 0.3821], ["Ga", 0.1667, 0.3333, 0.3821], ["Ga", 0.3333, 0.6667, 0.3821], ["Ga", 0.3333, 0.1667, 0.3821], ["Ga", 0.5, 0.5, 0.3821], ["Ga", 0.6667, 0.8333, 0.3821], ["Ga", 0.5, 0.0, 0.3821], ["Ga", 0.6667, 0.3333, 0.3821], ["Ga", 0.8333, 0.6667, 0.3821], ["Ga", 0.8333, 0.1667, 0.3821], ["N", 0.1667, 0.6667, 0.3682], ["N", 0.3333, 1.0, 0.3682], ["N", 0.1667, 0.1667, 0.3682], ["N", 0.3333, 0.5, 0.3682], ["N", 0.5, 0.8333, 0.3682], ["N", 0.5, 0.3333, 0.3682], ["N", 0.6667, 0.6667, 0.3682], ["N", 0.8333, 1.0, 0.3682], ["N", 0.6667, 0.1667, 0.3682], ["N", 0.8333, 0.5, 0.3682], ["N", 0.0, 0.8333, 0.3682], ["N", 1.0, 0.3333, 0.3682], ["H", 0.3333, 1.0, 0.3462], ["H", 0.1667, 0.1667, 0.3462], ["H", 0.3333, 0.5, 0.3462], ["H", 0.5, 0.8333, 0.3462], ["H", 0.6667, 0.6667, 0.3462], ["H", 0.6667, 0.1667, 0.3462], ["H", 0.8333, 0.5, 0.3462], ["H", 0.0, 0.8333, 0.3462], ["H", 1.0, 0.3333, 0.3462], ["Ga", 0.0002, 0.5004, 0.9968], ["Ga", 0.1671, 0.835, 0.9984], ["Ga", 0.0024, 0.9986, 0.0009], ["Ga", 0.1716, 0.337, 0.9998], ["Ga", 0.3372, 0.67, 0.9977], ["Ga", 0.3391, 0.1683, 0.0019], ["Ga", 0.5048, 0.5026, 0.9983], ["Ga", 0.671, 0.8359, 0.9991], ["Ga", 0.5067, 0.9988, 0.0036], ["Ga", 0.6725, 0.3377, 0.0018], ["Ga", 0.8371, 0.6694, 0.001], ["Ga", 0.8398, 0.1706, 0.9986], ["N", 0.168, 0.6673, 0.0115], ["N", 0.3352, 0.9981, 0.0141], ["N", 0.1694, 0.1679, 0.0135], ["N", 0.338, 0.5036, 0.013], ["N", 0.5032, 0.8297, 0.0145], ["N", 0.504, 0.3374, 0.0143], ["N", 0.6702, 0.669, 0.0134], ["N", 0.8368, 0.0022, 0.0135], ["N", 0.6744, 0.1705, 0.0147], ["N", 0.8393, 0.5045, 0.0139], ["N", 0.003, 0.8342, 0.0147], ["N", 0.005, 0.3381, 0.0132], ["Ga", 0.1667, 0.6664, 0.0547], ["Ga", 0.3326, 0.9989, 0.0563], ["Ga", 0.1667, 0.1671, 0.0561], ["Ga", 0.3343, 0.501, 0.0554], ["Ga", 0.5002, 0.8316, 0.0563], ["Ga", 0.5007, 0.3347, 0.0563], ["Ga", 0.6669, 0.6669, 0.0557], ["Ga", 0.8334, 0.0004, 0.0558], ["Ga", 0.6686, 0.1676, 0.0565], ["Ga", 0.8351, 0.501, 0.0561], ["Ga", 0.0007, 0.8334, 0.0564], ["Ga", 0.0005, 0.3343, 0.0554], ["N", 0.0, 0.5, 0.07], ["N", 0.1667, 0.8333, 0.07], ["N", 0.0, 0.0, 0.07], ["N", 0.1667, 0.3333, 0.07], ["N", 0.3333, 0.6667, 0.07], ["N", 0.3333, 0.1667, 0.07], ["N", 0.5, 0.5, 0.07], ["N", 0.6667, 0.8333, 0.07], ["N", 0.5, 0.0, 0.07], ["N", 0.6667, 0.3333, 0.07], ["N", 0.8333, 0.6667, 0.07], ["N", 0.8333, 0.1667, 0.07], ["Ga", 0.0, 0.5, 0.1123], ["Ga", 0.1667, 0.8333, 0.1123], ["Ga", 0.0, 0.0, 0.1123], ["Ga", 0.1667, 0.3333, 0.1123], ["Ga", 0.3333, 0.6667, 0.1123], ["Ga", 0.3333, 0.1667, 0.1123], ["Ga", 0.5, 0.5, 0.1123], ["Ga", 0.6667, 0.8333, 0.1123], ["Ga", 0.5, 0.0, 0.1123], ["Ga", 0.6667, 0.3333, 0.1123], ["Ga", 0.8333, 0.6667, 0.1123], ["Ga", 0.8333, 0.1667, 0.1123], ["N", 0.1667, 0.6667, 0.1262], ["N", 0.3333, 1.0, 0.1262], ["N", 0.1667, 0.1667, 0.1262], ["N", 0.3333, 0.5, 0.1262], ["N", 0.5, 0.8333, 0.1262], ["N", 0.5, 0.3333, 0.1262], ["N", 0.6667, 0.6667, 0.1262], ["N", 0.8333, 1.0, 0.1262], ["N", 0.6667, 0.1667, 0.1262], ["N", 0.8333, 0.5, 0.1262], ["N", 0.0, 0.8333, 0.1262], ["N", 1.0, 0.3333, 0.1262], ["Ga", 0.1667, 0.6667, 0.1685], ["Ga", 0.3333, 1.0, 0.1685], ["Ga", 0.1667, 0.1667, 0.1685], ["Ga", 0.3333, 0.5, 0.1685], ["Ga", 0.5, 0.8333, 0.1685], ["Ga", 0.5, 0.3333, 0.1685], ["Ga", 0.6667, 0.6667, 0.1685], ["Ga", 0.8333, 1.0, 0.1685], ["Ga", 0.6667, 0.1667, 0.1685], ["Ga", 0.8333, 0.5, 0.1685], ["Ga", 0.0, 0.8333, 0.1685], ["Ga", 1.0, 0.3333, 0.1685], ["N", 0.0, 0.5, 0.1823], ["N", 0.1667, 0.8333, 0.1823], ["N", 0.0, 0.0, 0.1823], ["N", 0.1667, 0.3333, 0.1823], ["N", 0.3333, 0.6667, 0.1823], ["N", 0.3333, 0.1667, 0.1823], ["N", 0.5, 0.5, 0.1823], ["N", 0.6667, 0.8333, 0.1823], ["N", 0.5, 0.0, 0.1823], ["N", 0.6667, 0.3333, 0.1823], ["N", 0.8333, 0.6667, 0.1823], ["N", 0.8333, 0.1667, 0.1823], ["Ga", 0.0, 0.5, 0.2246], ["Ga", 0.1667, 0.8333, 0.2246], ["Ga", 0.0, 0.0, 0.2246], ["Ga", 0.1667, 0.3333, 0.2246], ["Ga", 0.3333, 0.6667, 0.2246], ["Ga", 0.3333, 0.1667, 0.2246], ["Ga", 0.5, 0.5, 0.2246], ["Ga", 0.6667, 0.8333, 0.2246], ["Ga", 0.5, 0.0, 0.2246], ["Ga", 0.6667, 0.3333, 0.2246], ["Ga", 0.8333, 0.6667, 0.2246], ["Ga", 0.8333, 0.1667, 0.2246], ["N", 0.1667, 0.6667, 0.2385], ["N", 0.3333, 1.0, 0.2385], ["N", 0.1667, 0.1667, 0.2385], ["N", 0.3333, 0.5, 0.2385], ["N", 0.5, 0.8333, 0.2385], ["N", 0.5, 0.3333, 0.2385], ["N", 0.6667, 0.6667, 0.2385], ["N", 0.8333, 1.0, 0.2385], ["N", 0.6667, 0.1667, 0.2385], ["N", 0.8333, 0.5, 0.2385], ["N", 0.0, 0.8333, 0.2385], ["N", 1.0, 0.3333, 0.2385], ["H", 0.3333, 1.0, 0.2605], ["H", 0.1667, 0.1667, 0.2605], ["H", 0.3333, 0.5, 0.2605], ["H", 0.5, 0.8333, 0.2605], ["H", 0.6667, 0.6667, 0.2605], ["H", 0.6667, 0.1667, 0.2605], ["H", 0.8333, 0.5, 0.2605], ["H", 0.0, 0.8333, 0.2605], ["H", 1.0, 0.3333, 0.2605], ["O", 0.5278, 0.0008, 0.9645], ["O", 0.6936, 0.007, 0.9089], ["O", 0.6588, 0.1852, 0.6937], ["Sc", 0.6548, 0.0039, 0.6704], ["Sc", 0.8485, 0.0181, 0.9335], ["Sc", 0.2224, 0.8591, 0.9127], ["O", 0.1881, 0.1559, 0.7608], ["O", 0.7031, 0.2778, 0.7927], ["Sc", 0.5073, 0.5133, 0.7284], ["O", 0.805, 0.4914, 0.6931], ["O", 0.586, 0.4447, 0.8521], ["O", 0.034, 0.363, 0.8487], ["Sc", 0.4776, 0.6666, 0.6728], ["Sc", 0.402, 0.6531, 0.7793], ["O", 0.1235, 0.2765, 0.8027], ["O", 0.7337, 0.0739, 0.7516], ["O", 0.6588, 0.3375, 0.6456], ["Sc", 0.1786, 0.2999, 0.8822], ["Si", 0.1641, 0.4124, 0.8244], ["O", 0.0326, 0.1712, 0.9126], ["O", 0.5435, 0.6583, 0.8056], ["O", 0.8734, 0.8527, 0.9182], ["O", 0.7448, 0.5772, 0.8084], ["O", 0.4297, 0.2799, 0.8063], ["Sc", 0.1563, 0.9893, 0.6756], ["O", 0.9555, 0.3018, 0.6946], ["O", 0.4343, 0.9632, 0.9122], ["Sc", 0.0253, 0.3471, 0.9339], ["Sc", 0.8366, 0.3463, 0.6693], ["Sc", 0.6367, 0.8871, 0.7316], ["O", 0.484, 0.4986, 0.6469], ["O", 0.9843, 0.988, 0.6493], ["O", 0.3426, 0.4436, 0.7651], ["Sc", 0.808, 0.4547, 0.9303], ["O", 0.1887, 0.3422, 0.9595], ["O", 0.9742, 0.4762, 0.9567], ["Sc", 0.2837, 0.0345, 0.8449], ["Sc", 0.1646, 0.6751, 0.6648], ["Sc", 0.9957, 0.168, 0.6727], ["O", 0.4874, 0.1273, 0.749], ["O", 0.6721, 0.3351, 0.9622], ["O", 0.01, 0.9808, 0.9602], ["Sc", 0.6291, 0.3069, 0.725], ["Sc", 0.0302, 0.9166, 0.7499], ["Sc", 0.6733, 0.6716, 0.9325], ["O", 0.2072, 0.9197, 0.7524], ["O", 0.45, 0.0547, 0.8108], ["O", 0.0733, 0.3135, 0.7497], ["O", 0.3533, 0.6829, 0.9575], ["O", 0.2247, 0.5513, 0.8052], ["O", 0.1562, 0.3139, 0.6473], ["O", 0.3392, 0.3181, 0.9071], ["O", 0.8261, 0.1663, 0.6466], ["Sc", 0.0215, 0.9087, 0.8837], ["Sc", 0.6609, 0.5072, 0.6679], ["O", 0.4677, 0.1671, 0.8652], ["O", 0.6243, 0.2604, 0.9111], ["Sc", 0.787, 0.473, 0.7771], ["O", 0.8916, 0.9119, 0.7825], ["O", 0.168, 0.9883, 0.8079], ["O", 0.8014, 0.9852, 0.6969], ["O", 0.9992, 0.5078, 0.6467], ["Sc", 0.8216, 0.8282, 0.6753], ["Sc", 0.5126, 0.1511, 0.9461], ["O", 0.5049, 0.3434, 0.6968], ["Sc", 0.8936, 0.2575, 0.735], ["Sc", 0.6091, 0.1036, 0.8872], ["Sc", 0.5229, 0.8551, 0.9345], ["Sc", 0.3139, 0.3304, 0.6734], ["O", 0.5178, 0.5243, 0.9586], ["O", 0.9064, 0.3755, 0.8996], ["O", 0.5912, 0.7018, 0.7502], ["O", 0.1533, 0.703, 0.7077], ["O", 0.3278, 0.67, 0.6471], ["O", 0.1769, 0.0107, 0.9148], ["Sc", 0.7937, 0.6082, 0.8511], ["Sc", 0.5819, 0.0693, 0.7773], ["O", 0.5176, 0.6838, 0.9138], ["Si", 0.1857, 0.299, 0.7683], ["O", 0.1552, 0.8339, 0.647], ["O", 0.7464, 0.2336, 0.8551], ["O", 0.808, 0.6765, 0.6465], ["Sc", 0.7325, 0.7155, 0.7817], ["O", 0.1241, 0.0923, 0.8576], ["O", 0.8522, 0.4139, 0.7418], ["O", 0.6273, 0.4527, 0.7518], ["O", 0.3323, 0.0091, 0.694], ["O", 0.6534, 0.8343, 0.6483], ["O", 0.8971, 0.8218, 0.8476], ["O", 0.7004, 0.5321, 0.9061], ["O", 0.1328, 0.8332, 0.9588], ["Sc", 0.1958, 0.1659, 0.9389], ["O", 0.1551, 0.1598, 0.6924], ["O", 0.366, 0.5011, 0.699], ["O", 0.4576, 0.8509, 0.7593], ["O", 0.5054, 0.8472, 0.6984], ["O", 0.8764, 0.1769, 0.9595], ["Sc", 0.0071, 0.9946, 0.8204], ["O", 0.186, 0.8745, 0.8698], ["Sc", 0.3265, 0.1027, 0.7789], ["Sc", 0.4672, 0.4609, 0.8213], ["Sc", 0.5247, 0.3519, 0.8911], ["Si", 0.9846, 0.8206, 0.9428], ["O", 0.3254, 0.1659, 0.6476], ["Sc", 0.9497, 0.6352, 0.7194], ["Si", 0.8972, 0.3717, 0.8639], ["O", 0.848, 0.6849, 0.96], ["O", 0.9846, 0.8455, 0.7048], ["O", 0.6844, 0.8487, 0.9586], ["O", 0.648, 0.6565, 0.6945], ["O", 0.8973, 0.6942, 0.7564], ["O", 0.0073, 0.738, 0.9136], ["Sc", 0.3304, 0.8887, 0.7261], ["Sc", 0.4853, 0.1569, 0.6689], ["O", 0.3532, 0.1683, 0.9618], ["Sc", 0.5826, 0.2541, 0.8275], ["Sc", 0.355, 0.5235, 0.9345], ["O", 0.1906, 0.4542, 0.9068], ["O", 0.289, 0.416, 0.8447], ["O", 0.8961, 0.5077, 0.8515], ["O", 0.514, 0.0214, 0.6451]]}, "structure_after_r2scan": {"lattice_angstrom": [[9.567, 5.524, 0.0], [-9.567, 5.524, 0.0], [0.0, 0.0, 46.246]], "sites_fractional": [["Ga", 0.9949, 0.4983, 0.6065], ["Ga", 0.1612, 0.8333, 0.607], ["Ga", 0.9934, 0.9956, 0.6085], ["Ga", 0.1601, 0.3299, 0.6079], ["Ga", 0.3291, 0.6648, 0.6067], ["Ga", 0.3262, 0.1642, 0.607], ["Ga", 0.4925, 0.4975, 0.6066], ["Ga", 0.6606, 0.8297, 0.6076], ["Ga", 0.4959, 0.9987, 0.6056], ["Ga", 0.6609, 0.3312, 0.6053], ["Ga", 0.828, 0.6664, 0.6073], ["Ga", 0.8277, 0.1638, 0.6063], ["N", 0.1627, 0.6663, 0.5933], ["N", 0.3285, 0.9988, 0.593], ["N", 0.1592, 0.1623, 0.5935], ["N", 0.326, 0.4968, 0.5931], ["N", 0.4959, 0.8312, 0.593], ["N", 0.4932, 0.331, 0.5929], ["N", 0.66, 0.6643, 0.593], ["N", 0.8282, 0.9964, 0.5936], ["N", 0.6635, 0.166, 0.592], ["N", 0.8289, 0.5001, 0.593], ["N", 0.9946, 0.8319, 0.5932], ["N", 0.9953, 0.3315, 0.5932], ["Ga", 0.1664, 0.6669, 0.5509], ["Ga", 0.3326, 1.0, 0.5507], ["Ga", 0.1654, 0.1659, 0.5511], ["Ga", 0.3322, 0.4994, 0.5509], ["Ga", 0.4998, 0.8329, 0.5507], ["Ga", 0.4988, 0.333, 0.5506], ["Ga", 0.6659, 0.6666, 0.5509], ["Ga", 0.833, 0.9993, 0.5511], ["Ga", 0.6667, 0.1667, 0.5502], ["Ga", 0.8331, 0.5006, 0.5507], ["Ga", 0.9992, 0.8334, 0.551], ["Ga", 0.9998, 0.3332, 0.5509], ["N", 0.0, 0.5, 0.5367], ["N", 0.1667, 0.8333, 0.5367], ["N", 0.0, 0.0, 0.5367], ["N", 0.1667, 0.3333, 0.5367], ["N", 0.3333, 0.6667, 0.5367], ["N", 0.3333, 0.1667, 0.5367], ["N", 0.5, 0.5, 0.5367], ["N", 0.6667, 0.8333, 0.5367], ["N", 0.5, 0.0, 0.5367], ["N", 0.6667, 0.3333, 0.5367], ["N", 0.8333, 0.6667, 0.5367], ["N", 0.8333, 0.1667, 0.5367], ["Ga", 0.0, 0.5, 0.4944], ["Ga", 0.1667, 0.8333, 0.4944], ["Ga", 0.0, 0.0, 0.4944], ["Ga", 0.1667, 0.3333, 0.4944], ["Ga", 0.3333, 0.6667, 0.4944], ["Ga", 0.3333, 0.1667, 0.4944], ["Ga", 0.5, 0.5, 0.4944], ["Ga", 0.6667, 0.8333, 0.4944], ["Ga", 0.5, 0.0, 0.4944], ["Ga", 0.6667, 0.3333, 0.4944], ["Ga", 0.8333, 0.6667, 0.4944], ["Ga", 0.8333, 0.1667, 0.4944], ["N", 0.1667, 0.6667, 0.4805], ["N", 0.3333, 1.0, 0.4805], ["N", 0.1667, 0.1667, 0.4805], ["N", 0.3333, 0.5, 0.4805], ["N", 0.5, 0.8333, 0.4805], ["N", 0.5, 0.3333, 0.4805], ["N", 0.6667, 0.6667, 0.4805], ["N", 0.8333, 1.0, 0.4805], ["N", 0.6667, 0.1667, 0.4805], ["N", 0.8333, 0.5, 0.4805], ["N", 0.0, 0.8333, 0.4805], ["N", 1.0, 0.3333, 0.4805], ["Ga", 0.1667, 0.6667, 0.4382], ["Ga", 0.3333, 1.0, 0.4382], ["Ga", 0.1667, 0.1667, 0.4382], ["Ga", 0.3333, 0.5, 0.4382], ["Ga", 0.5, 0.8333, 0.4382], ["Ga", 0.5, 0.3333, 0.4382], ["Ga", 0.6667, 0.6667, 0.4382], ["Ga", 0.8333, 1.0, 0.4382], ["Ga", 0.6667, 0.1667, 0.4382], ["Ga", 0.8333, 0.5, 0.4382], ["Ga", 0.0, 0.8333, 0.4382], ["Ga", 1.0, 0.3333, 0.4382], ["N", 0.0, 0.5, 0.4244], ["N", 0.1667, 0.8333, 0.4244], ["N", 0.0, 0.0, 0.4244], ["N", 0.1667, 0.3333, 0.4244], ["N", 0.3333, 0.6667, 0.4244], ["N", 0.3333, 0.1667, 0.4244], ["N", 0.5, 0.5, 0.4244], ["N", 0.6667, 0.8333, 0.4244], ["N", 0.5, 0.0, 0.4244], ["N", 0.6667, 0.3333, 0.4244], ["N", 0.8333, 0.6667, 0.4244], ["N", 0.8333, 0.1667, 0.4244], ["Ga", 0.0, 0.5, 0.3821], ["Ga", 0.1667, 0.8333, 0.3821], ["Ga", 0.0, 0.0, 0.3821], ["Ga", 0.1667, 0.3333, 0.3821], ["Ga", 0.3333, 0.6667, 0.3821], ["Ga", 0.3333, 0.1667, 0.3821], ["Ga", 0.5, 0.5, 0.3821], ["Ga", 0.6667, 0.8333, 0.3821], ["Ga", 0.5, 0.0, 0.3821], ["Ga", 0.6667, 0.3333, 0.3821], ["Ga", 0.8333, 0.6667, 0.3821], ["Ga", 0.8333, 0.1667, 0.3821], ["N", 0.1667, 0.6667, 0.3682], ["N", 0.3333, 1.0, 0.3682], ["N", 0.1667, 0.1667, 0.3682], ["N", 0.3333, 0.5, 0.3682], ["N", 0.5, 0.8333, 0.3682], ["N", 0.5, 0.3333, 0.3682], ["N", 0.6667, 0.6667, 0.3682], ["N", 0.8333, 1.0, 0.3682], ["N", 0.6667, 0.1667, 0.3682], ["N", 0.8333, 0.5, 0.3682], ["N", 0.0, 0.8333, 0.3682], ["N", 1.0, 0.3333, 0.3682], ["H", 0.3333, 1.0, 0.3462], ["H", 0.1667, 0.1667, 0.3462], ["H", 0.3333, 0.5, 0.3462], ["H", 0.5, 0.8333, 0.3462], ["H", 0.6667, 0.6667, 0.3462], ["H", 0.6667, 0.1667, 0.3462], ["H", 0.8333, 0.5, 0.3462], ["H", 0.0, 0.8333, 0.3462], ["H", 1.0, 0.3333, 0.3462], ["Ga", 0.0054, 0.5019, 0.9974], ["Ga", 0.168, 0.8342, 0.9986], ["Ga", 0.0026, 0.9985, 0.0014], ["Ga", 0.1725, 0.3356, 0.9999], ["Ga", 0.3384, 0.6689, 0.9981], ["Ga", 0.3392, 0.168, 0.0018], ["Ga", 0.5063, 0.5022, 0.9985], ["Ga", 0.6724, 0.8352, 0.999], ["Ga", 0.5054, 0.9968, 0.0019], ["Ga", 0.6803, 0.3457, 0.0016], ["Ga", 0.8405, 0.6715, 0.0004], ["Ga", 0.841, 0.1704, 0.9986], ["N", 0.1714, 0.6684, 0.0121], ["N", 0.3364, 0.9983, 0.0139], ["N", 0.1705, 0.1675, 0.0137], ["N", 0.3391, 0.5025, 0.0131], ["N", 0.5051, 0.8309, 0.014], ["N", 0.5067, 0.3372, 0.014], ["N", 0.6722, 0.6688, 0.0133], ["N", 0.837, 0.0022, 0.0136], ["N", 0.6737, 0.1712, 0.0134], ["N", 0.8454, 0.5088, 0.0142], ["N", 0.0048, 0.835, 0.0149], ["N", 0.0061, 0.3372, 0.0133], ["Ga", 0.1671, 0.6666, 0.0549], ["Ga", 0.333, 0.9989, 0.0561], ["Ga", 0.1669, 0.1671, 0.0562], ["Ga", 0.3344, 0.5008, 0.0554], ["Ga", 0.5004, 0.832, 0.0561], ["Ga", 0.5011, 0.3347, 0.0562], ["Ga", 0.6672, 0.667, 0.0556], ["Ga", 0.8332, 0.0003, 0.0558], ["Ga", 0.6682, 0.1675, 0.0559], ["Ga", 0.8359, 0.5018, 0.0562], ["Ga", 0.0007, 0.8332, 0.0565], ["Ga", 0.0007, 0.3342, 0.0555], ["N", 0.0, 0.5, 0.07], ["N", 0.1667, 0.8333, 0.07], ["N", 0.0, 0.0, 0.07], ["N", 0.1667, 0.3333, 0.07], ["N", 0.3333, 0.6667, 0.07], ["N", 0.3333, 0.1667, 0.07], ["N", 0.5, 0.5, 0.07], ["N", 0.6667, 0.8333, 0.07], ["N", 0.5, 0.0, 0.07], ["N", 0.6667, 0.3333, 0.07], ["N", 0.8333, 0.6667, 0.07], ["N", 0.8333, 0.1667, 0.07], ["Ga", 0.0, 0.5, 0.1123], ["Ga", 0.1667, 0.8333, 0.1123], ["Ga", 0.0, 0.0, 0.1123], ["Ga", 0.1667, 0.3333, 0.1123], ["Ga", 0.3333, 0.6667, 0.1123], ["Ga", 0.3333, 0.1667, 0.1123], ["Ga", 0.5, 0.5, 0.1123], ["Ga", 0.6667, 0.8333, 0.1123], ["Ga", 0.5, 0.0, 0.1123], ["Ga", 0.6667, 0.3333, 0.1123], ["Ga", 0.8333, 0.6667, 0.1123], ["Ga", 0.8333, 0.1667, 0.1123], ["N", 0.1667, 0.6667, 0.1262], ["N", 0.3333, 1.0, 0.1262], ["N", 0.1667, 0.1667, 0.1262], ["N", 0.3333, 0.5, 0.1262], ["N", 0.5, 0.8333, 0.1262], ["N", 0.5, 0.3333, 0.1262], ["N", 0.6667, 0.6667, 0.1262], ["N", 0.8333, 1.0, 0.1262], ["N", 0.6667, 0.1667, 0.1262], ["N", 0.8333, 0.5, 0.1262], ["N", 0.0, 0.8333, 0.1262], ["N", 1.0, 0.3333, 0.1262], ["Ga", 0.1667, 0.6667, 0.1685], ["Ga", 0.3333, 1.0, 0.1685], ["Ga", 0.1667, 0.1667, 0.1685], ["Ga", 0.3333, 0.5, 0.1685], ["Ga", 0.5, 0.8333, 0.1685], ["Ga", 0.5, 0.3333, 0.1685], ["Ga", 0.6667, 0.6667, 0.1685], ["Ga", 0.8333, 1.0, 0.1685], ["Ga", 0.6667, 0.1667, 0.1685], ["Ga", 0.8333, 0.5, 0.1685], ["Ga", 0.0, 0.8333, 0.1685], ["Ga", 1.0, 0.3333, 0.1685], ["N", 0.0, 0.5, 0.1823], ["N", 0.1667, 0.8333, 0.1823], ["N", 0.0, 0.0, 0.1823], ["N", 0.1667, 0.3333, 0.1823], ["N", 0.3333, 0.6667, 0.1823], ["N", 0.3333, 0.1667, 0.1823], ["N", 0.5, 0.5, 0.1823], ["N", 0.6667, 0.8333, 0.1823], ["N", 0.5, 0.0, 0.1823], ["N", 0.6667, 0.3333, 0.1823], ["N", 0.8333, 0.6667, 0.1823], ["N", 0.8333, 0.1667, 0.1823], ["Ga", 0.0, 0.5, 0.2246], ["Ga", 0.1667, 0.8333, 0.2246], ["Ga", 0.0, 0.0, 0.2246], ["Ga", 0.1667, 0.3333, 0.2246], ["Ga", 0.3333, 0.6667, 0.2246], ["Ga", 0.3333, 0.1667, 0.2246], ["Ga", 0.5, 0.5, 0.2246], ["Ga", 0.6667, 0.8333, 0.2246], ["Ga", 0.5, 0.0, 0.2246], ["Ga", 0.6667, 0.3333, 0.2246], ["Ga", 0.8333, 0.6667, 0.2246], ["Ga", 0.8333, 0.1667, 0.2246], ["N", 0.1667, 0.6667, 0.2385], ["N", 0.3333, 1.0, 0.2385], ["N", 0.1667, 0.1667, 0.2385], ["N", 0.3333, 0.5, 0.2385], ["N", 0.5, 0.8333, 0.2385], ["N", 0.5, 0.3333, 0.2385], ["N", 0.6667, 0.6667, 0.2385], ["N", 0.8333, 1.0, 0.2385], ["N", 0.6667, 0.1667, 0.2385], ["N", 0.8333, 0.5, 0.2385], ["N", 0.0, 0.8333, 0.2385], ["N", 1.0, 0.3333, 0.2385], ["H", 0.3333, 1.0, 0.2605], ["H", 0.1667, 0.1667, 0.2605], ["H", 0.3333, 0.5, 0.2605], ["H", 0.5, 0.8333, 0.2605], ["H", 0.6667, 0.6667, 0.2605], ["H", 0.6667, 0.1667, 0.2605], ["H", 0.8333, 0.5, 0.2605], ["H", 0.0, 0.8333, 0.2605], ["H", 1.0, 0.3333, 0.2605], ["O", 0.5177, 0.9984, 0.9623], ["O", 0.6888, 0.0002, 0.9097], ["O", 0.652, 0.1761, 0.6934], ["Sc", 0.649, 0.9967, 0.6707], ["Sc", 0.8443, 0.012, 0.9338], ["Sc", 0.2125, 0.8347, 0.9121], ["O", 0.1811, 0.1495, 0.7616], ["O", 0.6957, 0.268, 0.7931], ["Sc", 0.5034, 0.5077, 0.7285], ["O", 0.797, 0.4806, 0.6935], ["O", 0.5768, 0.4278, 0.8519], ["O", 0.0294, 0.3589, 0.8493], ["Sc", 0.473, 0.6594, 0.6728], ["Sc", 0.3976, 0.6472, 0.7797], ["O", 0.1182, 0.272, 0.8032], ["O", 0.7287, 0.0688, 0.7514], ["O", 0.6545, 0.331, 0.6455], ["Sc", 0.1748, 0.2909, 0.882], ["Si", 0.1604, 0.4075, 0.8252], ["O", 0.0291, 0.1639, 0.9126], ["O", 0.5382, 0.6524, 0.806], ["O", 0.8725, 0.8458, 0.9176], ["O", 0.7273, 0.5623, 0.8085], ["O", 0.423, 0.2687, 0.8061], ["Sc", 0.1496, 0.9802, 0.676], ["O", 0.9474, 0.2927, 0.6951], ["O", 0.4147, 0.9091, 0.9057], ["Sc", 0.0222, 0.3412, 0.9337], ["Sc", 0.8312, 0.3383, 0.6693], ["Sc", 0.6321, 0.8807, 0.7317], ["O", 0.4797, 0.4926, 0.6469], ["O", 0.9794, 0.9813, 0.6494], ["O", 0.3402, 0.4365, 0.7667], ["Sc", 0.8516, 0.504, 0.9302], ["O", 0.1866, 0.3336, 0.9596], ["O", 0.9914, 0.4822, 0.9573], ["Sc", 0.2775, 0.0183, 0.8439], ["Sc", 0.1594, 0.6682, 0.6648], ["Sc", 0.9906, 0.1611, 0.673], ["O", 0.4817, 0.121, 0.7488], ["O", 0.6954, 0.3624, 0.9618], ["O", 0.0069, 0.9804, 0.961], ["Sc", 0.623, 0.2991, 0.7245], ["Sc", 0.0214, 0.9041, 0.7499], ["Sc", 0.6738, 0.6656, 0.9325], ["O", 0.2007, 0.911, 0.752], ["O", 0.4414, 0.0435, 0.8103], ["O", 0.0733, 0.3139, 0.7502], ["O", 0.3531, 0.6756, 0.958], ["O", 0.224, 0.5478, 0.8063], ["O", 0.1513, 0.3075, 0.6474], ["O", 0.3307, 0.2972, 0.9067], ["O", 0.822, 0.1601, 0.6466], ["Sc", 0.0133, 0.9024, 0.8821], ["Sc", 0.656, 0.4996, 0.668], ["O", 0.4568, 0.1509, 0.8645], ["O", 0.5954, 0.2284, 0.9115], ["Sc", 0.7765, 0.4626, 0.7775], ["O", 0.8849, 0.9044, 0.7823], ["O", 0.1602, 0.9768, 0.8075], ["O", 0.7955, 0.9768, 0.6969], ["O", 0.9942, 0.5012, 0.6467], ["Sc", 0.8165, 0.8206, 0.6754], ["Sc", 0.5354, 0.1788, 0.9506], ["O", 0.499, 0.3347, 0.6963], ["Sc", 0.8909, 0.2532, 0.7359], ["Sc", 0.5893, 0.0792, 0.8872], ["Sc", 0.517, 0.8451, 0.9337], ["Sc", 0.309, 0.3229, 0.6735], ["O", 0.5176, 0.5188, 0.9588], ["O", 0.9086, 0.3837, 0.9001], ["O", 0.5863, 0.6949, 0.7505], ["O", 0.1459, 0.6945, 0.7075], ["O", 0.3231, 0.6634, 0.6471], ["O", 0.1403, 0.9717, 0.9189], ["Sc", 0.7811, 0.5952, 0.8516], ["Sc", 0.5757, 0.0618, 0.7769], ["O", 0.5164, 0.6736, 0.914], ["Si", 0.1816, 0.2939, 0.7691], ["O", 0.1508, 0.8276, 0.647], ["O", 0.7404, 0.2237, 0.857], ["O", 0.8038, 0.6687, 0.6467], ["Sc", 0.7253, 0.7078, 0.7823], ["O", 0.1167, 0.0806, 0.8576], ["O", 0.8485, 0.4095, 0.7423], ["O", 0.6199, 0.4432, 0.7515], ["O", 0.3262, 0.0004, 0.6939], ["O", 0.6494, 0.8275, 0.6483], ["O", 0.8887, 0.8114, 0.8467], ["O", 0.6989, 0.525, 0.9048], ["O", 0.1336, 0.8267, 0.9594], ["Sc", 0.1921, 0.1594, 0.939], ["O", 0.15, 0.1522, 0.6924], ["O", 0.3618, 0.4942, 0.6992], ["O", 0.4534, 0.8448, 0.759], ["O", 0.5007, 0.8392, 0.6984], ["O", 0.8744, 0.1733, 0.9594], ["Sc", 0.0003, 0.9856, 0.8198], ["O", 0.1726, 0.8654, 0.8708], ["Sc", 0.3198, 0.0947, 0.7784], ["Sc", 0.4636, 0.4517, 0.8206], ["Sc", 0.5205, 0.3382, 0.8915], ["Si", 0.9962, 0.8309, 0.9417], ["O", 0.3204, 0.1597, 0.6476], ["Sc", 0.9423, 0.6219, 0.7202], ["Si", 0.8903, 0.365, 0.8646], ["O", 0.8543, 0.6879, 0.9596], ["O", 0.9781, 0.8372, 0.705], ["O", 0.6838, 0.8436, 0.9586], ["O", 0.6434, 0.6489, 0.6946], ["O", 0.8896, 0.6847, 0.757], ["O", 0.9951, 0.7078, 0.9154], ["Sc", 0.3239, 0.8793, 0.726], ["Sc", 0.4788, 0.1485, 0.6689], ["O", 0.3539, 0.1702, 0.9616], ["Sc", 0.5746, 0.243, 0.8279], ["Sc", 0.3541, 0.5173, 0.9352], ["O", 0.1908, 0.4447, 0.9071], ["O", 0.2854, 0.4077, 0.8448], ["O", 0.8848, 0.4967, 0.8507], ["O", 0.5093, 0.0144, 0.645]]}, "definitions": "The barrier for holes is the channel's valence edge less the insulator's, and that for electrons is the insulator's conduction edge less the channel's. By our own rule, the glass's valence edge passes over one filled level for every 20 anions, which in oxides usually puts it 0.2 to 0.7 eV under the highest, and with nitrogen can put it further. Its conduction edge passes over up to as many empty levels that are spread over fewer than ten atoms.", "notes_on_the_results": {"known_limit": "Against 12 measured cases on GaN and SiC, ten of this method's conduction edges were within about 0.8 eV, as often high as low. MgO's was about 3 eV too low, and that of an oxide of Al and Ti 1.5 eV too high. So a change in the barrier for electrons between insulators was no better than predicting none. "}, "run_times": ["r²SCAN and HSE06 on the channel's crystal (4 atoms): 11 s on 16 vCPUs (Intel Xeon).", "melt, quench and vibrations of the glass with PET-MAD, 6 runs (107 atoms): 1,843 to 2,151 s each on 4 vCPUs (AMD EPYC).", "r²SCAN relaxation of the glass in the DFT code, 6 runs (107 atoms): 164 to 900 s each on 16 vCPUs (AMD EPYC, Intel Xeon).", "levels of the glass in the DFT code, once with HSE06 and twice with dielectric-dependent PBE0, 6 runs (107 atoms): 231 to 603 s each on 16 vCPUs (AMD EPYC, Intel Xeon).", "melt and quench of the insulator on the channel with PET-MAD, 10 runs (289 atoms): 643 to 1,403 s each on 16 vCPUs (AMD EPYC, Intel Xeon).", "r²SCAN relaxation of the stack in the DFT code, 10 runs (379 atoms): 439 to 1,582 s each on 16 vCPUs (AMD EPYC, Intel Xeon)."]}